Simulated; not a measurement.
{"formula": "HfNbSi2", "space_group": "Pmc2_1", "property": "orbital make-up of the electronic states", "method": {"name": "r²SCAN, with Löwdin's projections of the states", "program": "our DFT code", "known_error": "In our tests on 61 crystals, our DFT code and VASP agreed within 0.05 eV on a centre and 1 point on a share nine times in ten, but another choice of orbitals often changes a share by 10 to 60% of itself, and typically moves a centre by 0.1 eV, or by 0.3 for an early metal's d and 0.7 for a metal's p."}, "notes": ["Our DFT code projects the states on free atoms' orbitals, made orthogonal by Löwdin's method, and our own script averages over energy, so counts and shares are approximate.", "A shell's centre is the mean energy of the middle 80% of its filled states, over all its element's atoms, and its marks are the means around their 10% and 90% points. Its count includes its share of the bonds, so a formally empty shell has one too.", "Energies are from the Fermi level, and states are counted down to −17 eV. A shell may have gaps between its marks, so its centre is a mean and needn't be a level. Weight in a distant band can pull a mark far out, and the centre too.", "Densities of states are of both spins, and are converged to about 5%, except beside narrow peaks and in dips. Those at the Fermi level are averaged over about 0.1 eV, so beside a steep edge they take in its tail.", "The rest of the states lies in shells that aren't named, such as most elements' outer s, or in no orbital, as between the atoms. Most metals' empty p shells aren't projected on, so their neighbours' counts and shares take in part of that weight.", "These states are calculated without spin–orbit coupling, which would split Hf 5d."], "values": {"filled_shells": {"Hf 5d": {"electrons_per_atom": 3.4, "centre_eV": -3.14, "lower_mark_eV": -7.7, "upper_mark_eV": -0.8}, "Nb 4d": {"electrons_per_atom": 4.5, "centre_eV": -2.85, "lower_mark_eV": -6.7, "upper_mark_eV": -0.7}, "Si 3p": {"electrons_per_atom": 2.8, "centre_eV": -4.51, "lower_mark_eV": -8.4, "upper_mark_eV": -2.2}}, "states_at_the_fermi_level_per_eV_per_atom": 0.42, "mean_states_per_eV_per_atom_in_ranges_from_the_fermi_level": {"−1.5 to 0 eV": 0.33, "−0.3 to 0 eV": 0.44, "0 to 0.3 eV": 0.44, "0 to 1.5 eV": 0.61}, "shares_at_the_fermi_level_percent": {"Nb 4d": 47, "Hf 5d": 30, "Si 3p": 14, "the rest": 9}, "states_at_the_fermi_level_per_eV_per_atom_of_its_element": {"Hf 5d": 0.5, "Nb 4d": 0.79, "Si 3p": 0.12}}, "structure": {"cell": {"a": 3.753, "b": 5.127, "c": 6.696}, "sites": [["Hf", "2a", 0, 0.1219, 0], ["Nb", "2b", 0.5, 0.3708, 0.351], ["Si", "2a", 0, 0.3895, 0.6318], ["Si", "2b", 0.5, 0.1167, 0.7188]], "relaxed_in": "r²SCAN", "starting_structure": "a calculated one from the Alexandria database"}, "ground_state": {"method": "r²SCAN", "program": "our DFT code", "energy_above_hull_meV_per_atom": 80, "magnetic_order": "none"}, "notes_on_the_results": {"notes": ["Within 1.5 eV of the Fermi level the density of states, per eV and atom and averaged over about 0.1 eV, is highest (0.86) at +1.35 eV. Within 1.5 eV of the Fermi level it is lowest (0.19) at −0.80 eV."]}, "run_times": {"this_property": ["Our DFT code, r²SCAN single point with density of states (8 atoms, 420 k-points, 2,340-point k-mesh for the density of states): 69 s on 16 vCPUs (Intel Xeon)."]}}